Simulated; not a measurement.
{"formula": "Bi2Ti4O11", "space_group": "C2/m", "property": "point defect", "of": {"defect": "O vacancy", "site": ["O", "4i", 0.0633, 0, 0.6684]}, "method": {"name": "DD-RSH-CAM supercell at one k-point, with the atoms held where r²SCAN left them after a search in PBEsol, and corrected for its size", "program": "VASP 6.6.1, with our DFT code for the band gap and the permittivities, and pydefect 0.10.1 for the correction", "known_error": "Seven anion vacancies' levels were 0.2 eV from measured ones on average."}, "notes": ["VASP then ran DD-RSH-CAM on four of the defect's structures and on the perfect cell, with the atoms held. Those are the states that were stable in r²SCAN or might become so, and the hybrid hasn't tested any other charge. The valence-band top is the perfect cell's highest level, moved by r²SCAN's step from its k-point to the true top, and the gap of 4.3 eV is DD-RSH-CAM's by our DFT code. These values leave out spin–orbit coupling, which hardly changes the ground state's gap. DD-RSH-CAM's share of exact exchange falls from 100% at short range to 16% at long range, which is the inverse of the crystal's electronic permittivity, and is half way between at 0.3 Å. Where a band edge is made of d levels whose shell isn't full, DD-RSH-CAM's gap can be far too wide: by 1 to 3 eV in the monoxides from MnO to NiO (Liu et al., 2020, J. Phys.: Condens. Matter 32, 015502). In our tests it is 0.7 eV too wide in TiO₂, whose shell is empty, and in LiCoO₂, whose cobalt has no moment, it is 6.5 eV where HSE06 gives 4.2."], "caution": "Some of these results are doubtful; see the notes after them.", "values": {"host_band_gap_eV": 4.35, "stable_charges": [2, 0], "further_charges_may_be_stable": true, "transition_levels": [{"charges": "+2/0", "above_valence_band_eV": 3.35, "below_conduction_band_eV": 1.0}]}, "structure": {"cell": {"a": 14.724, "b": 3.777, "c": 10.165, "beta": 132.8}, "sites": [["Bi", "4i", 0.3897, 0, 0.1401], ["Ti", "4i", 0.1191, 0, 0.5331], ["Ti", "4i", 0.1618, 0, 0.2184], ["O", "2a", 0, 0, 0], ["O", "4i", 0.0633, 0, 0.6684], ["O", "4i", 0.1254, 0, 0.3551], ["O", "4i", 0.2094, 0, 0.0501], ["O", "4i", 0.2995, 0, 0.7601], ["O", "4i", 0.3547, 0, 0.4291]], "relaxed_in": "r²SCAN", "starting_structure": "a calculated one from the Materials Project"}, "ground_state": {"method": "r²SCAN", "program": "our DFT code", "energy_above_hull_meV_per_atom": 0, "magnetic_order": "none"}, "notes_on_the_results": {"notes": ["By its imaginary polar vibration the perfect crystal would distort at 0 K, and these numbers are for the undistorted form.", "Charges from +2 to 0 were calculated, in a supercell of 85 atoms whose images lie 10.2 Å apart. There, at one mean-value k-point, away from Γ, VASP relaxed eight defect structures with PBEsol, and then, with r²SCAN, the best at each charge that the defect held. A relaxation stops, often at its first step in the second functional, once it is predicted to gain under 4 meV more in the first or 8 meV in the second, and that gain is counted. One that runs out of steps may have up to 50 meV left. The size correction (after Kumagai and Oba) uses a static permittivity taken as 28 to over 200 by axis. In our DFT code's perturbation theory with r²SCAN a polar vibration is imaginary, at 51i cm⁻¹, so the crystal has no static permittivity of its own, and that vibration is taken as real and very soft. Of three sites it is on the one that is lowest at a charge of +2, by 0.07 and 0.32 eV in PBEsol. Its other charges were started only there, and on another site its levels may differ. Of the six sites that O has, only three were calculated.", "As the Fermi level rises through the gap, the defect's charge seems to go from +2 to 0. (+2/0) lies 3.35 eV above the valence-band top and 1.00 eV below the conduction-band bottom. It takes more than one electron at once (negative U), and there the charge +1 lies 0.34 eV higher. No negative state was found to be stable in the gap.", "Counting from the valence-band top, the study from r²SCAN's energies, in HSE06's gap of 3.5 eV, has (+2/0) at 2.89 eV. That puts (+2/0) 0.64 eV below HSE06's conduction-band bottom.", "At a charge of +2, its 2 nearest Ti (at first 1.98 to 2.02 Å away) move about 0.25 Å outwards. At a charge of 0, its 2 nearest Ti (at first 1.98 to 2.02 Å away) move about 0.15 Å outwards.", "No run was made at a negative charge, since the search stops where PBEsol shows no level of the defect's own for more electrons, so such a state isn't ruled out.", "The study in r²SCAN has these doubts, which the hybrid hasn't tested. A separate search, for the crystal's neutral vacancies, which our DFT code relaxed from a learned potential's guesses, found this defect lower, with a formation energy at the valence-band top of 1.55 eV at a charge of 0, though perhaps on another site. So a stable charge or a level may be missing or wrong here.", "Another form of this crystal is 3 meV per atom lower, so this one may be unstable to a distortion that this supercell can't hold.", "The remaining notes are on the crystal's structure and ground state.", "Without spin–orbit coupling, a wide gap in r²SCAN of an oxide of Bi is typically within about 10% of the measured edge of absorption."]}, "run_times": {"this_property": ["Our DFT code, r²SCAN DFPT permittivity and Born charges with their ground state (17 atoms, 81 k-points, further k-points of its own for the field's response): 10 s on 16 vCPUs (AMD EPYC).", "Our DFT code, RPA@r²SCAN dielectric matrix at one q-point with its ground state (17 atoms, 3 k-points, 865 empty bands, 150 eV screening cutoff): 15 s on 16 vCPUs (AMD EPYC).", "Our DFT code, DD-RSH-CAM single point (17 atoms, 60 k-points): 88 s on 16 vCPUs (AMD EPYC).", "Our DFT code, DD-RSH-CAM's screened stand-in single point with band energies (17 atoms, 60 k-points, bands at 4 k-points): 2.5 min on 16 vCPUs (AMD EPYC).", "Our DFT code, r²SCAN single point (17 atoms, 48 k-points): 10 s on 4 vCPUs (AMD EPYC).", "Our DFT code, HSE06 single point with band energies (17 atoms, 60 k-points, bands at 4 k-points): 2.0 min on 16 vCPUs (AMD EPYC).", "Our DFT code, r²SCAN single point with band energies (17 atoms, 108 k-points, bands at 4 k-points): 12 s on 4 vCPUs (AMD EPYC).", "Our DFT code, r²SCAN DFPT Γ-point phonons, permittivity and Born charges with their ground state (17 atoms, 81 k-points, further k-points of its own for the field's response): 51 s on 16 vCPUs (AMD EPYC).", "pydefect, finite-size charge corrections, 15 runs: 2 to 7 s each on 4 vCPUs (AMD EPYC), summing to 49 s.", "Its runs, timed or not, include those on the perfect crystal, and the semilocal search for the defect's structures."]}}